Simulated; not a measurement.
{"formula": "Zn2TaN3", "space_group": "Cmc2_1", "property": "relaxed structure and formation energy", "method": {"name": "r²SCAN", "program": "dft", "known_error": "On compounds other than oxides and halides in our tests, it missed measured formation enthalpies by 0.06 eV per atom and volumes by 1.6% on average. Its competing phases and elements may have used one too. Put on one zero, their energies agreed within 0.13 meV per atom in nine of ten, but about one magnetic run in fifty ended in another state."}, "notes": ["A learned potential took the relaxation's first steps, and DFT finished it. No distortion of lower symmetry was looked for, except any that an order of spins or orbitals brings, so the crystal may be unstable against one.", "The values with spin–orbit coupling rest on a further run, with no atom moved. All the others leave it out.", "The hull is built from a list of measured and predicted phases of these elements, in the same method. Most of those were relaxed by a learned potential and then loosely by DFT, which in a few left the potential's cell as it was.", "In our tests the cohesive energies of 22 transition metals missed by 0.4 eV per atom on average, and a compound carries its elements' errors in proportion.", "A label such as N1 counts that element's sites, in the structure's order.", "The formation energy is relative to hcp Zn, bcc Ta and N₂ molecules.", "Our list of phases has no other structure of this formula, so none was compared.", "The relaxed crystal is itself among the listed phases, one from the Materials Project.", "The gap in r²SCAN is typically 20 to 30% too narrow, by our tests."], "values": {"formation_energy_eV_per_atom": -0.689, "energy_above_hull_meV_per_atom": 0, "cohesive_energy_eV_per_atom": 4.9, "band_gap_eV": 2.67, "gap_is_direct": false, "least_direct_gap_eV": 2.72, "density_g_per_cm3": 7.78, "volume_Å3_per_atom": 12.58, "magnetic_order": "none", "formation_energy_with_spin_orbit_eV_per_atom": -0.688, "band_gap_with_spin_orbit_eV": 2.63, "least_direct_gap_with_spin_orbit_eV": 2.69, "dimensions_of_bonding": 3, "is_polar": true, "nearest_neighbours_Å": {"Ta–N": 1.91, "Zn–N": 2.01}, "neighbours": {"Zn": "4 N at 2.01 to 2.13 Å and 5 Ta at 3.21 to 3.37 Å [ZnN₄ tetrahedron, angles 107 to 113°]", "Ta": "4 N (2 at 1.91, 1 at 1.98 and 1 at 1.99 Å), 10 Zn at 3.21 to 3.37 Å and 2 Ta at 3.32 Å [TaN₄ tetrahedron]", "N1": "2 Ta at 1.98 and 1.99 Å and 2 Zn at 2.13 Å", "N2": "1 Ta at 1.91 Å and 3 Zn (1 at 2.01, 1 at 2.02 and 1 at 2.03 Å)"}, "shortest_distances_of_other_pairs_Å": {"Zn–Zn": 3.25}, "lowest_mixture_of_other_formulas": [{"formula": "Zn3N2", "space_group": "Ia-3", "share_of_atoms": 0.556, "formation_energy_eV_per_atom": -0.029, "structure_is_from": "the Materials Project"}, {"formula": "Ta3N5", "space_group": "Cmcm", "share_of_atoms": 0.444, "formation_energy_eV_per_atom": -1.274, "structure_is_from": "the Materials Project"}], "energy_above_that_mixture_meV_per_atom": -107}, "measured": ["Measured on Zn2TaN3 (alloy, P63mc): band gap 2.4 eV (film, UV-Vis absorption)."], "structure": {"cell": {"a": 9.798, "b": 5.733, "c": 5.376}, "sites": [["Zn", "8b", 0.1721, 0.1616, 0], ["Ta", "4a", 0, 0.3298, 0.4902], ["N", "4a", 0, 0.3462, 0.8588], ["N", "8b", 0.1596, 0.1699, 0.3776]], "relaxed_in": "r²SCAN", "before_relaxation": {"source": "a calculated one from the Materials Project", "space_group": "Cmc2_1", "cell": {"a": 9.812, "b": 5.741, "c": 5.393}, "sites": [["Zn", "8b", 0.1719, 0.1616, 0], ["Ta", "4a", 0, 0.3302, 0.4902], ["N", "4a", 0, 0.3457, 0.8584], ["N", "8b", 0.1597, 0.17, 0.377]]}}, "notes_on_the_results": {"notes": ["Through its 4 N, Zn shares corners with 7 Zn (Zn–N–Zn 105 to 107°) and 5 Ta. Through its 4 N, Ta shares corners with 10 Zn and 2 Ta (Ta–N–Ta 114°).", "No moments survive from a start with parallel spins.", "The band gap is indirect, from a point near k = (0, 0.67, 0) to the zone-boundary point k = (1, 0, 0). The least direct gap lies at the zone-boundary point k = (1, 0, 0). Here k is in the reciprocal axes of the conventional cell."]}, "run_times": {"relaxation_and_ground_state": ["r²SCAN single point, 2 runs (12 atoms): 4 s (48 k-points) and 11 s (72 k-points, spin-polarised) on 4 vCPUs (AMD EPYC).", "r²SCAN single point (12 atoms, 256 k-points): 6 s on 16 vCPUs (AMD EPYC).", "r²SCAN relaxation (12 atoms, 72 k-points, 6 steps): 11 s on 4 vCPUs (Intel Xeon 6975P-C).", "r²SCAN single point with band energies, 2 runs (12 atoms, 72 k-points): 9 s (bands at 11 k-points) and 13 s (bands at 85 k-points) on 4 vCPUs.", "r²SCAN+SOC single point with band energies (12 atoms, 48 k-points, bands at 12 k-points): 29 s on 4 vCPUs (Intel Xeon 6975P-C).", "Together these used 6.7 vCPU-minutes."]}}